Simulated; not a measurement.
{"reaction": "HfCl3(OiPr) → HfCl3 + OiPr", "what": "Loss of OiPr from trichloro(isopropoxo)hafnium as a radical, in the gas", "ligands": {"OiPr": "isopropoxo"}, "about": "Each species is calculated as one uncharged molecule in vacuum, in its lowest form found, whatever its form in a real solid, liquid or vapour. Molecules are chosen to fill series, and some have never been made.", "series": ["Loss of OiPr from MCl3(OiPr) as a radical, in the gas", "Loss of X from HfCl3X as a radical, in the gas", "Loss of OiPr from Hf(OiPr)Z3 as a radical, in the gas", "Loss of OiPr from Hf(OiPr)ₙCl₄₋ₙ as a radical, in the gas"], "method": {"program": "The DFT code, in Gaussian basis sets, with all electrons and scalar relativity (X2C).", "structures": "Shapes, conformers and spins were searched with the learned potential OrbMol-v2. The lowest few of each spin were then relaxed in PBE0-D3(BJ), which also gave the harmonic vibrations. That used x2c-TZVPPall on C and H, and the energies' basis on other atoms.", "energies": "Single points on those structures, each with a search for lower electronic states, in x2c-TZVPPall (quadruple zeta from K on) with added diffuse functions, and with no counterpoise correction. Open shells are unrestricted, and so is a singlet where that lowers it. Each species has the spin that is lowest in ωB97M-V, which is the main method. ωB97M(2) is a double hybrid. Its second-order term can fail badly for a partly filled d shell, above all in the first row.", "CCSD(T)": "On restricted Hartree–Fock orbitals, in x2c-TZVPPall, plus MP2's change on going to x2c-QZVPPall with added diffuse functions. Hf to Hg instead have cc-pwCVTZ-PP and cc-pwCVQZ-PP, with core potentials. The valence is correlated, with any shells just under it, and the rest is frozen. It isn't extrapolated to a complete basis.", "thermal_terms": "An ideal gas at 1 bar, of rigid rotors with PBE0-D3(BJ)'s unscaled harmonic vibrations. The entropy of modes under about 100 cm⁻¹ is damped by Grimme's formula. Only one conformer counts, so entropies and free energies of floppy molecules are rough. All the methods share these terms, and the spin–orbit shift.", "charges_and_bond_orders": "Intrinsic charges and spin populations come from the DFT code's own form of intrinsic atomic orbitals, and bond orders are Wiberg–Mayer indices in similar orbitals.", "spin_orbit_coupling": "Its shift is that of self-consistent two-component PBE0, in a triple-zeta basis with spin–orbit core potentials on heavy atoms. A light degenerate radical has its first-order lowering instead, and a free F, Cl or Br atom has its hydride's shift plus that lowering (an atom's from the DFT code's built-in PBE atom)."}, "check_against_measurements": "This reaction counts as unchecked, as the check had too few cases like it. On 30 measured transition metals' bond enthalpies (nearly all to F, Cl or methyl, and none of them to Zr or Hf), ωB97M-V is off by a mean of 18 kJ/mol (4.8%), and passes the marks that were set beforehand.", "check_of_the_search": "Of 139 random reactions that were searched again, with 2.5 times the effort and other random starts, 0 of 263 species and 2 of 32 saddles came out over 4 kJ/mol lower. The largest fall in a barrier was 41 kJ/mol (13%). The reaction enthalpies moved by a mean of 0.1 kJ/mol (0.04%). That leaves out 1 whose repeat hadn't ended.", "products_less_reactants": {"enthalpy_at_298_K_kJ_per_mol": {"ωB97M-V": 518.8, "PBE0-D3(BJ)": 504.0, "r²SCAN-D4": 502.9, "ωB97M(2)": 529.0, "CCSD(T)": 537.9}, "agreement": "The 5 values agree on its sign. They span 35 kJ/mol, or 7% of ωB97M-V's.", "its_parts_kJ_per_mol": {"ωB97M-V electronic energy": 530.3, "spin–orbit shift": -0.7, "PBE0-D3(BJ) zero-point energy": -10.7, "heating to 298 K": -0.2}, "PBE0-D3(BJ)_entropy_at_298_K_J_per_mol_K": 169, "ωB97M-V_Gibbs_energy_at_1_bar_kJ_per_mol": {"298 K": 468, "500 K": 432, "700 K": 396}, "D3(BJ)_dispersion's_part_of_PBE0's_value_kJ_per_mol": 12.2}, "the_broken_bond_in_PBE0-D3(BJ)": {"ligand": "OiPr", "distances_Å": {"Hf–O": 1.857}, "bond_order": 1.18, "relaxed_force_constant_N_per_m": 502, "ligand's_intrinsic_charge_e": -0.23, "ligand's_Bader_charge_e": -0.56, "electronic_energy_to_part_the_unrelaxed_fragments_kJ_per_mol": 545, "their_relaxation_afterwards_kJ_per_mol": {"the rest": -24, "the ligand": -6}}, "ceilings_on_the_rate": {"method": "A rough ceiling, as no path was searched: the equilibrium constant, times the rate at which the two products would rejoin if every collision of hard spheres 5 Å across did so, and at most kT/h. A barrier to rejoining, a change of spin or the need to line up makes the real rate lower, perhaps by powers of ten. It's the forward rate alone, in the high-pressure limit, so a small molecule at a reactor's pressure can be far slower, and a surface far faster. The rates aren't checked against measurements, and an error of 10 kJ/mol changes one 8-fold at 300 °C. The methods share their entropies, whose error can be tenfold too, and isn't in the spread.", "200 °C": {"log10_of_the_rate_per_s": {"ωB97M-V": -38.5, "PBE0-D3(BJ)": -36.9, "r²SCAN-D4": -36.8, "ωB97M(2)": -39.6, "CCSD(T)": -40.6}, "spread_across_methods_in_powers_of_ten": 3.9, "in_ωB97M-V": {"set_by": "the products' parting", "ΔH_kJ_per_mol": 517, "log10_of_the_prefactor_of_exp(−ΔH/RT)_per_s": 18.6}}, "300 °C": {"log10_of_the_rate_per_s": {"ωB97M-V": -28.5, "PBE0-D3(BJ)": -27.1, "r²SCAN-D4": -27.0, "ωB97M(2)": -29.4, "CCSD(T)": -30.2}, "spread_across_methods_in_powers_of_ten": 3.2, "in_ωB97M-V": {"set_by": "the products' parting", "ΔH_kJ_per_mol": 516, "log10_of_the_prefactor_of_exp(−ΔH/RT)_per_s": 18.5}}, "400 °C": {"log10_of_the_rate_per_s": {"ωB97M-V": -21.5, "PBE0-D3(BJ)": -20.3, "r²SCAN-D4": -20.2, "ωB97M(2)": -22.3, "CCSD(T)": -22.9}, "spread_across_methods_in_powers_of_ten": 2.7, "in_ωB97M-V": {"set_by": "the products' parting", "ΔH_kJ_per_mol": 515, "log10_of_the_prefactor_of_exp(−ΔH/RT)_per_s": 18.5}}}, "species": [{"species": "HfCl3(OiPr)", "name": "trichloro(isopropoxo)hafnium", "formula": "C3H7Cl3HfO", "spin": "singlet", "starts_relaxed": {"by the learned potential": 24, "by DFT, until clearly higher": 2}, "in_PBE0-D3(BJ)": {"bonds_to_the_centre": [{"ligand": "Cl", "count": 3, "distances_Å": {"Hf–Cl": 2.328}, "bond_order": 1.0, "relaxed_force_constant_N_per_m": 242, "ligand's_intrinsic_charge_e": -0.36}, {"ligand": "OiPr", "count": 1, "distances_Å": {"Hf–O": 1.857}, "bond_order": 1.18, "relaxed_force_constant_N_per_m": 502, "ligand's_intrinsic_charge_e": -0.23}], "angles_degrees": {"Cl–Hf–Cl": [110, 111], "Cl–Hf–O": [108]}, "centre's_charge_e": {"intrinsic": 1.32, "Bader": 2.49}, "dipole_moment_D": 3.66, "highest_filled_level_eV": -8.93, "orbital_gap_eV": 7.72, "zero_point_energy_kJ_per_mol": 266.9, "entropy_at_298_K_J_per_mol_K": 478, "strongest_harmonic_infrared_bands_[cm⁻¹,km/mol]": [[382, 166], [1066, 121], [1182, 220], [1200, 290], [3137, 37]], "atoms_Å": "Hf 0.000 0.000 0.000; Cl 2.082 0.750 0.723; Cl 0.030 -0.438 -2.285; Cl -1.659 1.554 0.503; C -0.427 -3.943 0.556; C -0.773 -2.804 1.489; C -2.245 -2.752 1.837; O -0.396 -1.582 0.888; H 0.637 -3.940 0.318; H -0.673 -4.899 1.020; H -0.991 -3.855 -0.375; H -0.184 -2.894 2.409; H -2.542 -3.664 2.357; H -2.846 -2.661 0.930; H -2.460 -1.900 2.483"}}, {"species": "HfCl3", "name": "hafnium trichloride", "formula": "Cl3Hf", "spin": "doublet", "⟨S²⟩_in_ωB97M-V": 0.751, "starts_relaxed": {"by the learned potential": 16, "by DFT, until clearly higher": 5}, "in_PBE0-D3(BJ)": {"bonds_to_the_centre": [{"ligand": "Cl", "count": 3, "distances_Å": {"Hf–Cl": 2.307}, "bond_order": 1.06, "relaxed_force_constant_N_per_m": 251, "ligand's_intrinsic_charge_e": -0.33}], "angles_degrees": {"Cl–Hf–Cl": [120]}, "centre's_charge_e": {"intrinsic": 1.0, "Bader": 1.93}, "centre's_intrinsic_spin_population": 1.05, "dipole_moment_D": 0.0, "highest_filled_level_eV": -6.13, "orbital_gap_eV": 3.63, "zero_point_energy_kJ_per_mol": 8.3, "entropy_at_298_K_J_per_mol_K": 347, "strongest_harmonic_infrared_bands_[cm⁻¹,km/mol]": [[393, 173]], "atoms_Å": "Hf 0.000 0.000 0.000; Cl 0.525 -2.243 0.124; Cl -2.089 0.659 -0.722; Cl 1.567 1.585 0.594"}}, {"species": "OiPr", "name": "isopropoxyl radical", "formula": "C3H7O", "smiles": "CC(C)[O]", "spin": "doublet", "⟨S²⟩_in_ωB97M-V": 0.754}], "run_times": ["search over shapes, conformers and spins, with the learned potential OrbMol-v2, 3 runs (4 to 15 atoms): 13 to 41 s each on 4 vCPUs (AMD EPYC).", "PBE0-D3(BJ) relaxations and vibrations, in the DFT code (15 atoms): 429 s on 8 vCPUs (AMD EPYC).", "single points in four functionals, with PBE0's charges and bond orders, in the DFT code (15 atoms): 144 s on 8 vCPUs (AMD EPYC).", "PBE0-D3(BJ) relaxations and vibrations, in the DFT code, 2 runs (4 to 11 atoms): 35 to 500 s each on 4 vCPUs (AMD EPYC).", "single points in four functionals, with PBE0's charges and bond orders, in the DFT code, 2 runs (4 to 11 atoms): 49 to 69 s each on 4 vCPUs (AMD EPYC).", "PBE0 single points without and with spin–orbit coupling, in the DFT code (15 atoms): 15 s on 8 vCPUs (AMD EPYC).", "CCSD(T) in a triple-zeta basis, and MP2 in a quadruple-zeta one, in the DFT code (15 atoms): 363 s on 32 vCPUs (Intel Xeon).", "PBE0 single points without and with spin–orbit coupling, in the DFT code, 2 runs (4 to 11 atoms): 28 to 33 s each on 4 vCPUs (AMD EPYC).", "CCSD(T) in a triple-zeta basis, and MP2 in a quadruple-zeta one, in the DFT code, 2 runs (4 to 11 atoms): 95 to 118 s each on 8 vCPUs (AMD EPYC).", "PBE0-D3(BJ) single points of the two unrelaxed fragments, in the DFT code (4 atoms): 32 s on 4 vCPUs (AMD EPYC)."]}